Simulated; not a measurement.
{"formula": "Ta2FeIr9", "space_group": "P4/mmm", "property": "Mössbauer parameters", "of": {"nucleus": "193Ir"}, "method": {"name": "r²SCAN", "program": "dft", "known_error": "These runs use the DFT code's usual PAW data, as the ground state did."}, "notes": ["The hyperfine field rests on the calculated magnetic order, leaves out its orbital and dipolar parts, which can be as large, and isn't given as a value. It has hardly been tested at this nucleus, and may be several times off.", "Spin–orbit coupling is left out, which can move the gradients at and beside Ta and Ir. In our tests it moved some heavy elements' by next to nothing, and Bi's in Bi₂Se₃ by over half.", "The gradients are those of the magnetic state, whose order, uneven filling of the orbitals or slight distortion can give a site a gradient or an asymmetry that the structure's symmetry forbids.", "Where the asymmetry is near 1, the signs and Vzz's axis say little.", "The remaining notes are on the crystal's structure and ground state.", "r²SCAN puts the magnetic metals Cr, Fe and Co too low in energy beside many of their compounds, so one that has been made can seem unstable, most of all where that element is among its competing phases.", "r²SCAN can give a metal moments that are too large, or that the real one lacks, and can choose the wrong order."], "caution": "Some of these results are doubtful; see the notes after them.", "values": {"sites": {"Ir1": {"isomer_shift_mm_per_s": 0.21, "quadrupole_splitting_mm_per_s": -0.75, "Vzz_1e21_V_per_m2": -4.9, "asymmetry": 0, "Vzz_axis": "along c", "contact_hyperfine_field_T": null}, "Ir2": {"isomer_shift_mm_per_s": 0.5, "quadrupole_splitting_mm_per_s": -0.26, "Vzz_1e21_V_per_m2": -1.63, "asymmetry": 0.49, "Vzz_axis": "at right angles to c", "contact_hyperfine_field_T": null}, "Ir3": {"isomer_shift_mm_per_s": 0.57, "quadrupole_splitting_mm_per_s": -0.42, "Vzz_1e21_V_per_m2": -2.73, "asymmetry": 0, "Vzz_axis": "along c", "contact_hyperfine_field_T": null}, "Ir4": {"isomer_shift_mm_per_s": 0.41, "quadrupole_splitting_mm_per_s": -0.55, "Vzz_1e21_V_per_m2": -3.2, "asymmetry": 0.84, "Vzz_axis": "at right angles to c", "contact_hyperfine_field_T": null}}, "mean_isomer_shift_mm_per_s": 0.44}, "structure": {"cell": {"a": 3.879, "c": 11.577}, "sites": [["Ta", "2g", 0, 0, 0.3285], ["Fe", "1a", 0, 0, 0], ["Ir", "1c", 0.5, 0.5, 0], ["Ir", "2e", 0, 0.5, 0.5], ["Ir", "2h", 0.5, 0.5, 0.3325], ["Ir", "4i", 0, 0.5, 0.1639]], "relaxed_in": "r²SCAN", "starting_structure": "a calculated one from the Alexandria database"}, "ground_state": {"method": "r²SCAN", "program": "dft", "energy_above_hull_meV_per_atom": 14, "magnetic_order": "antiferromagnetic", "kind_of_order_is_decided_in_this_method": false}, "notes_on_the_results": {"notes": ["The parameters are for atoms at rest. Velocities are for the γ ray of 73 keV. The splitting has the sign of eQVzz, for the ground level's tabulated quadrupole moment Q of +751 mb (Stone, IAEA, INDC(NDS)-0833, 2021). A site's number counts its element's sites in the structure's order.", "At Ir1, a coarser mesh of k-points changes the quadrupole splitting by 0.12 mm/s.", "At Ir1 the calculation gives a contact hyperfine field of size 39.3 T.", "At Ir2, a coarser mesh of k-points changes the quadrupole splitting by 0.03 mm/s.", "At Ir2 the calculation gives a contact hyperfine field of zero.", "At Ir3 the calculation gives a contact hyperfine field of size 7.4 T.", "At Ir4, a coarser mesh of k-points changes the quadrupole splitting by 0.04 mm/s.", "At Ir4 the calculation gives a contact hyperfine field of size 20.8 T.", "By Löwdin's projections in the DFT code, Ir1's d orbitals hold 7.95 electrons, and dxy + dx²−y² − (dxz + dyz)/2 − dz² is +0.05, with z along the axis of Vzz; Ir3's d orbitals hold 7.90 electrons, and dxy + dx²−y² − (dxz + dyz)/2 − dz² is +0.03, with z along the axis of Vzz; Ir4's d orbitals hold 7.93 electrons, and dxy + dx²−y² − (dxz + dyz)/2 − dz² is +0.05, with z along the axis of Vzz. These counts move charge from anions to cations, so they compare only between sites with like neighbours, and to about 0.03 electron. A positive imbalance makes Vzz more positive, but uneven p orbitals, which aren't counted, often outweigh it.", "The isomer shift is against Ir metal, from the density at the nucleus by a straight line that is fitted to the measured shifts of 7 sites. So few sites make the known error itself unsure, and five of them are complex ions, which we calculated in salts of our own choice.", "The remaining notes are on the crystal's structure and ground state.", "The magnetic order is undecided, since the lowest states are too close to rank with confidence."]}, "run_times": {"this_property": ["r²SCAN single point with electric field gradients (24 atoms, 512 k-points, spin-polarised): 3.2 min on 16 vCPUs (Intel Xeon).", "r²SCAN single point with electric field gradients on a coarser k-mesh as a check (24 atoms, 324 k-points, spin-polarised): 1.7 min on 16 vCPUs (Intel Xeon).", "r²SCAN single point (24 atoms, 324 k-points, spin-polarised): 57 s on 16 vCPUs (AMD EPYC).", "Together these used 93 vCPU-minutes."]}}